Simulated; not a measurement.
{"formula": "CsRb3Hg2Sn2", "space_group": "Pm", "property": "Mössbauer parameters", "of": {"nucleus": "119Sn"}, "method": {"name": "r²SCAN", "program": "dft", "known_error": "In our tests its isomer shifts missed 27 measured ones by 0.12 mm/s on average, and its splittings were typically a quarter off, and too large for tin(II)."}, "notes": ["The parameters are for atoms at rest. Velocities are for the γ ray of 23.87 keV. The splitting has the sign of eQVzz, for the excited level's tabulated quadrupole moment Q of −132 mb (Stone, IAEA, INDC(NDS)-0833, 2021). A site's number counts its element's sites in the structure's order.", "The isomer shift is against CaSnO₃ or SnO₂, from the density at the nucleus by a straight line that is fitted to the measured shifts of 27 sites. How well it ranks similar crystals hasn't been tested.", "Spin–orbit coupling is left out, which can move the gradients at and beside Hg and Sn. In our tests it moved some heavy elements' by next to nothing, and Bi's in Bi₂Se₃ by over half."], "caution": "The crystal's structure or ground state is in some doubt; see the notes after the results.", "values": {"sites": {"Sn1": {"isomer_shift_mm_per_s": 2.11, "quadrupole_splitting_mm_per_s": 0.78, "Vzz_1e21_V_per_m2": -9.41, "asymmetry": 0.1, "Vzz_axis": "at 86° to its shortest bond (to Hg)"}, "Sn2": {"isomer_shift_mm_per_s": 2.11, "quadrupole_splitting_mm_per_s": 0.57, "Vzz_1e21_V_per_m2": -6.91, "asymmetry": 0.16, "Vzz_axis": "at 88° to its shortest bond (to Hg)"}}, "mean_isomer_shift_mm_per_s": 2.11}, "structure": {"cell": {"a": 7.036, "b": 7.041, "c": 7.306, "beta": 107.72}, "sites": [["Cs", "1a", 0, 0, 0], ["Rb", "1a", 0.3378, 0, 0.6681], ["Rb", "1b", 0.0404, 0.5, 0.3385], ["Rb", "1b", 0.6965, 0.5, 0.6669], ["Hg", "2c", 0.5247, 0.2505, 0.1657], ["Sn", "1a", 0.7596, 0, 0.4322], ["Sn", "1b", 0.2737, 0.5, 0.9103]], "relaxed_in": "r²SCAN", "starting_structure": "a calculated one from the Open Quantum Materials Database"}, "ground_state": {"method": "r²SCAN", "program": "dft", "energy_above_hull_meV_per_atom": 2, "magnetic_order": "none"}, "notes_on_the_results": {"notes": ["By Löwdin's projections, Sn1's valence shell holds 1.69 s and 3.69 p electrons, of which the p orbital along the axis of Vzz holds 1.35 electrons, and the two across it 1.17 each on average; Sn2's valence shell holds 1.71 s and 3.70 p electrons, of which the p orbital along the axis of Vzz holds 1.35 electrons, and the two across it 1.17 each on average. These counts move charge from anions to cations, so they compare only between sites with like neighbours, and to about 0.03 electron. In our tests an imbalance of under 0.2 electron followed the gradient poorly. In a few test crystals an s electron was worth about +3.6 mm/s of shift, and a p electron −0.4.", "The remaining notes are on the crystal's structure and ground state.", "In r²SCAN, a gap as narrow as this crystal's is often half the real one, or less."]}, "run_times": {"this_property": ["r²SCAN single point with electric field gradients (8 atoms, 120 k-points): 41 s on 4 vCPUs (Intel Xeon).", "r²SCAN single point (8 atoms, 120 k-points): 64 s on 4 vCPUs (Intel Xeon).", "Together these used 7.0 vCPU-minutes."]}}